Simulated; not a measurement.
{"formula": "HfTiPd", "space_group": "P4/mmm", "property": "optical response and colour of a metal", "method": {"name": "r²SCAN", "program": "dft", "known_error": "In our tests on 21 metals, its reflectance near 633 nm missed the measured one by 4 percentage points in the median, but by 19 to 28 in copper, TiN and AuAl₂, and in an earlier test by 38 in VN."}, "notes": ["The spectrum is that of independent particles, without local fields or spin–orbit coupling. The free electrons' damping isn't calculated, but taken as 0.1 eV. The transitions between bands are smeared by 0.1 eV, and their lifetimes, which would smooth peaks and dips, are left out.", "A reflectance is a flat surface's at normal incidence, and the colour is that of its mirror reflection in daylight. They and ε are means over polarisations. The film is free-standing and has that mean ε, and the sunlight is AM1.5G. The sphere is far smaller than the wavelength, and a value for a range is a mean over photon energy.", "The lowest plasmon is taken as the first energy at which ε₁ rises through zero with an ε₂ under 2, or under 5 if that zero is sharp. The strongest peak of energy loss can lie far higher. Over 8 eV ε₁ often grazes zero, so the plasmon can be many eV wide, and another zero could have counted. Its energy hasn't been tested against measurement."], "structure": {"cell": {"a": 3.16, "c": 10.608}, "sites": [["Hf", "2g", 0, 0, 0.3291], ["Ti", "2h", 0.5, 0.5, 0.1505], ["Pd", "1a", 0, 0, 0], ["Pd", "1d", 0.5, 0.5, 0.5]], "relaxed_in": "r²SCAN", "starting_structure": "a calculated one from the Open Quantum Materials Database"}, "values": {"unscreened_plasma_energy_of_free_electrons_eV": 4.06, "least_unscreened_plasma_energy_over_polarisations_eV": 3.37, "polarisation_of_plasmon_and_onset": "across c", "lowest_plasmon_eV": 13.72, "interband_onset_eV": null, "reflectance_percent": {"450 nm": 62, "550 nm": 60, "633 nm": 63, "650 nm": 62}, "permittivity_at_633_nm": {"ε1": -3.3, "ε2": 31}, "interband_ε2": {"0.5 eV": 43, "0.75 eV": 41, "1 eV": 31, "1.25 eV": 29, "1.5 eV": 33, "2 eV": 30, "3 eV": 11, "5 eV": 9.9}, "plasmonic_quality_−ε1/ε2_at_633_nm": 0.11, "colour_CIELAB": {"L*": 82, "a*": 3, "b*": -1, "C*": 3}, "sunlight_absorbed_by_an_opaque_piece_percent": 39, "daylight_through_a_10_nm_film_percent": 17, "width_of_hyperbolic_range_eV": 0.0, "absorption_of_a_small_sphere_in_water_um2_per_um3": {"400 to 700 nm": 13, "700 to 1350 nm": 4.1}, "mean_interband_ε2_from_800_to_2500_nm": 35}, "ground_state": {"method": "r²SCAN", "program": "dft", "energy_above_hull_meV_per_atom": 17, "magnetic_order": "none"}, "notes_on_the_results": {"notes": ["The free electrons' plasma energy is 4.06 eV (4.4 across c and 3.4 along c). The plasmon is given for light polarised across c, where the crystal conducts best. That polarisation's ε₁ first rises through zero at 0.84 eV, but with an ε₂ of 39 that is too damped to count as a plasmon. The lowest zero that is sharp, or has little loss, is the plasmon at 13.72 eV.", "Up to 8 eV, the mean ε₂ of the transitions between bands has a local peak of 14 at 4.6 eV. For light polarised across c, the ε₂ of the transitions between bands is already over 1 at 0.3 eV, the lowest energy that is looked at, so no onset is given. A clear window, in which it stays under 1 just above the plasmon, is looked for only where the plasmon lies under 5 eV.", "Between 0.5 and 5 eV, a small sphere of it in water absorbs with its most prominent peak at 3.35 eV, where its cross-section for each volume is 43 μm² per μm³ and ε is −2.1 + 8.0i for the polarisation that absorbs most. By 5 eV that cross-section has risen further, to 54. The sphere's plasmon needs ε₁ near −3.5 and a small ε₂.", "From 0.84 eV to 1.23 eV, ε₁ is negative for one polarisation and positive for another, and that is the widest of several such stretches. But to count as hyperbolic it has to be larger in size than ε₂ in both, and no such range is 0.05 eV wide. Within that stretch it comes nearest at 1.03 eV, where ε is 5.8 + 32i across c and −5.5 + 32i along c."]}, "run_times": {"this_property": ["r²SCAN single point with independent-particle optics (6 atoms, 588 k-points, 147-point k-mesh for the optics, 120 bands, k·p interpolation between the k-points): 63 s on 4 vCPUs (Intel Xeon)."]}}